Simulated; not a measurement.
{"formula": "CuAlO2", "space_group": "R-3m", "property": "vacancy", "of": {"defect": "Al vacancy", "ends_as": "Cu on Al's site, 4.3 Å from a vacancy of Cu", "charge": 0}, "method": {"name": "r²SCAN supercell, relaxed in a fixed cell", "program": "dft", "known_error": "In 25 pure metals the vacancy's energy was 0.3 eV from the measured one on average and up to 1.1 eV off, and five vacancies other than O's in compounds with a gap were 0.2 to 1.1 eV too low; no alloy or metallic compound was checked, and of magnetic compounds only two oxides, whose O vacancies were 0.3 and 0.9 eV too high."}, "notes": ["It is in a supercell of 100 atoms that repeats every 10.0 Å.", "In the compound the chemical potential of Al is at most its element's, and wherever it is lower, the vacancy costs less by as much.", "Only the neutral defect was calculated, though in a crystal with a gap a charged one may cost less.", "The remaining notes are on the crystal's structure and ground state.", "r²SCAN puts Cu's and Ag's filled d levels too high, so such a compound's gap is typically 0.8 to 1.5 eV too narrow, and can close."], "caution": "Some of these results are doubtful; see the notes after them.", "values": {"formation_energy_with_its_atom_put_in_its_element_eV": 7.65, "the_same_with_no_atom_moved_eV": 11.14, "element_as": "fcc Al (space group Fm-3m)", "change_of_net_moment_muB": null}, "structure": {"cell": {"a": 2.845, "c": 16.943}, "sites": [["Cu", "3a", 0, 0, 0], ["Al", "3b", 0, 0, 0.5], ["O", "6c", 0, 0, 0.1098]], "relaxed_in": "r²SCAN", "starting_structure": "a calculated one from the Materials Project"}, "ground_state": {"method": "r²SCAN", "program": "dft", "energy_above_hull_meV_per_atom": 0, "magnetic_order": "none"}, "notes_on_the_results": {"notes": ["Relaxing moves the nearest atoms: 6 O by 0.09 Å outwards on average. One Cu atom moves into the empty site and leaves its own, so the defect is an antisite, 4.3 Å from a vacancy of Cu. The distances that shorten by 0.4 Å or more, to under 3.6 Å, are 1 Cu–O from 4.13 to 1.98 Å, 2 Cu–O from 3.40 to 2.00 Å, 2 Cu–O from 5.76 to 2.00 Å, 1 Cu–O from 5.27 to 2.00 Å, 2 Al–Cu from 6.56 to 2.85 Å, 2 Al–Cu from 3.27 to 2.85 Å and 11 more, which may include new bonds.", "Its spin is partly on one atom and partly spread over many, and no run began with those parts opposed, so its moment is unsure. The crystal's gap in r²SCAN is 2.24 eV, and the vacancy leaves 2.0 empty states in it, about 0.5 eV above the valence band, and 1.0 empty states about 0.1 eV above the valence band.", "Many real oxides, nitrides and halides trap a hole on one or two anions beside a cation's vacancy, and a functional without exact exchange tends to spread it. So such a vacancy's empty levels may lie much deeper in the gap, and nothing here shows that it is a shallow acceptor.", "A learned potential (PET-OMat) gave DFT its first guess, and found no other low minimum by pushing the atoms around this vacancy. Three further starting structures for DFT had a new bond between two of the vacancy's anions. Those gave no clearly lower form. The potential also relaxed nearby atoms of other elements into the empty site. Only its lowest result was a further starting structure for DFT, with one Cu moved in from 4.3 Å away, though the nearest Cu lies at 3.3 Å. That led to the lowest form. No run began with a new bond between the anions around the site that the Cu left, which might lower the form with the moved Cu. A form with the site still empty could persist behind a barrier, which wasn't calculated. Such a search can miss a still lower form. Also relaxed: the same site from its first guess, 1.06 eV higher (its largest move is O's 0.21 Å)."]}, "run_times": {"this_property": ["The learned potential PET-OMat, relaxations of a supercell with a vacancy (99 atoms, 1 defect position): 64 s on 16 vCPUs (AMD EPYC).", "r²SCAN relaxation in a fixed cell, 10 runs (2×2×2 k-mesh): from 30 s (99 atoms, 5 steps) to 1.7 min (100 atoms, 5 steps) on 16 vCPUs, summing to 11 min.", "r²SCAN relaxation in a fixed cell (99 atoms, 2×2×2 k-mesh, 5 steps): 5.6 min on 4 vCPUs (Intel Xeon).", "r²SCAN single point, 19 runs (99 atoms, spin-polarised): from 36 s (2×2×2 k-mesh) to 2.6 min (3×3×3 k-mesh) on 16 vCPUs, summing to 23 min.", "r²SCAN single point, 7 runs: from 4 s (4 atoms, 675 k-points) to 6.3 min (99 atoms, 2×2×2 k-mesh, spin-polarised) on 4 vCPUs, summing to 20 min.", "Together these used 11 vCPU-hours.", "Its runs, timed or not, include those on the perfect crystal, but not any shared ones behind its element's energy.", "Besides those, the learned potential PET-OMat, relaxations with an atom of another element moved into the empty site: 12 min on 16 vCPUs (AMD EPYC), for 64 vacancies at once."]}}